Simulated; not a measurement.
{"formula": "SrBiCuS3", "space_group": "Cmcm", "property": "refractive index and optical absorption", "method": {"name": "r²SCAN with spin–orbit coupling, by independent particles, with the shift that would give HSE06's gap without the coupling, and without excitons, local fields or phonons", "program": "dft", "known_error": "In our tests it missed 15 measured gaps of compounds of Tl, Pb or Bi by 0.4 eV on average, mostly too low, and eight refractive indices were 4% too high."}, "notes": ["Each transition is smeared by 0.1 eV, which limits how well an onset is placed.", "The remaining notes are on the crystal's structure and ground state.", "r²SCAN puts Cu's and Ag's filled d levels too high, so such a compound's gap is typically 0.6 to 1.1 eV too narrow, and can close.", "With spin–orbit coupling a gap in r²SCAN is usually too narrow, so it needn't be nearer the real one than the gap without."], "caution": "The crystal's structure or ground state is in some doubt; see the notes after the results.", "values": {"refractive_index_at_long_wavelengths": 2.92, "electronic_permittivity": 8.56, "refractive_index_at_589_nm": 3.58, "refractive_index_at_589_nm_by_polarisation": {"along a": 3.45, "along b": 3.27, "along c": 4.03}, "birefringence_at_long_wavelengths": 0.24, "birefringence_at_589_nm": 0.768, "abbe_number": null, "onset_of_direct_absorption_at_1_per_μm_eV": 1.8, "onset_above_band_gap_eV": 0.3, "onset_of_direct_absorption_at_10_per_μm_eV": 2.24, "direct_absorption_at_589_nm_per_μm": 5.1, "efficiency_of_an_ideal_solar_cell_0.5_μm_thick_by_direct_absorption_percent": 22.3}, "structure": {"cell": {"a": 3.994, "b": 13.014, "c": 10.488}, "sites": [["Sr", "4c", 0, 0.2515, 0.25], ["Bi", "4a", 0, 0, 0], ["Cu", "4c", 0, 0.531, 0.25], ["S", "4c", 0, 0.9242, 0.25], ["S", "8f", 0, 0.3587, 0.5719]], "relaxed_in": "r²SCAN", "starting_structure": "a calculated one, made by putting other elements into a structure from the Materials Project or the Crystallography Open Database and relaxing it with the learned potential PET-OMat"}, "ground_state": {"method": "r²SCAN", "program": "dft", "energy_above_hull_meV_per_atom": 17, "magnetic_order": "none"}, "notes_on_the_results": {"notes": ["Every transition is moved up by 0.58 eV, which without the coupling would make the least direct gap 2.41 eV, as in HSE06. The coupling narrows r²SCAN's least direct gap by 0.77 eV, to 1.06 eV, which the shift makes 1.63 eV. It narrows r²SCAN's band gap by 0.78 eV, and the same change turns the 2.27 eV in HSE06 into 1.49 eV.", "Some polarisation reaches 1 per μm at 1.74 eV, and at 1.89 eV all of them do, a spread of 0.15 eV. By axis, it is first reached at 1.79 eV along a, 1.89 eV along b and 1.74 eV along c.", "Up to 9 eV, the mean ε₂, smoothed by 0.1 eV, has peaks of 5.7 at 2.5 eV and 11 at 5.7 eV.", "Light of 589 nm lies above the direct gap, so the index there is the real part of a complex one, which we haven't tested and which can change fast with the wavelength. The mean index doesn't rise from 656 nm to 486, where it is 3.38 and 3.33, so it has no Abbe number.", "The mean indices, the absorption, its onsets and the efficiency are from n and k averaged over the three principal polarisations, whose permittivities are the eigenvalues of the complex tensor. The electronic permittivity is the mean of those eigenvalues in the static limit, and so needn't be the mean index squared. At 589 nm the three polarisations have indices of 3.27, 3.45 and 4.03, and coefficients 4πk/λ of 3.1, 4.4 and 7.8 per μm. Where the polarisations differ much, a real film or powder can be far from their mean, depending on its grains' size and orientation.", "Sunlight (AM1.5G) offers 29.2 mA/cm² above the band gap of 1.49 eV, of which a film 500 nm thick on a mirror, with no reflection at its front, absorbs 20.4 by direct transitions. With only the radiative loss of a perfect absorber with that gap, a film's efficiency would be 22.3%.", "Without the coupling, by the same functional and shift, absorption would reach 1 per μm at 2.49 eV, which is 0.22 eV above its band gap of 2.27 eV; the spread between polarisations would be 0.16 eV; the index at 589 nm would be 3.10; a film's efficiency would be 11.9%.", "The remaining notes are on the crystal's structure and ground state.", "The crystal lies 17 meV per atom above another structure of this formula, one built by analogy with a form of SrLaCuS₃, in space group Pnma."]}, "run_times": {"this_property": ["HSE06 single point with band energies, 2 runs (12 atoms): 32 s (20 k-points, bands at 3 k-points) and 36 s (48 k-points, bands at 2 k-points) on 16 vCPUs (Intel Xeon).", "HSE06 single point with band energies (12 atoms, 48 k-points, bands at 2 k-points): 26 s on 16 vCPUs (Intel Xeon).", "r²SCAN single point (12 atoms, 48 k-points): 12 s on 4 vCPUs (Intel Xeon).", "r²SCAN+SOC single point with band energies (12 atoms, 48 k-points, with a search for the band edges over many further k-points): 34 s on 16 vCPUs (Intel Xeon).", "r²SCAN+SOC single point with independent-particle optics (12 atoms, 96 k-points, 2,592-point k-mesh for the optics, 248 bands): 19 min on 16 vCPUs (Intel Xeon).", "r²SCAN single point with independent-particle optics (12 atoms, 96 k-points, 2,592-point k-mesh for the optics, 124 bands): 86 s on 16 vCPUs (Intel Xeon).", "r²SCAN single point with independent-particle optics (12 atoms, 80 k-points, 40-point k-mesh for the optics, 124 bands, k·p interpolation between the k-points): 1.9 min on 4 vCPUs (Intel Xeon).", "Together these used 6.1 vCPU-hours.", "Of these, the runs added for an absorption spectrum with spin–orbit coupling (methods run: r²SCAN, r²SCAN+SOC) used 5.7 vCPU-hours.", "A calculation may also rest on runs that weren't added for it."]}}